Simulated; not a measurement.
{"material": "Fm-3m Co₂FeSi(111) on P6₃22 Ni₃N(0001)", "family": "joints between two conductors", "design": {"substrate": "Ni3N", "film": "Co2FeSi", "fit": 1}, "method": "One abrupt interface between two stoichiometric slabs in vacuum, at 0 K, with the film strained to the substrate. Indices are on the axes of each space group's standard setting. Each crystal was relaxed beforehand in r²SCAN+rVV10 in VASP. The learned potential PET-MAD ranked its faces and endings, and with D3 chose the arrangement, and but for magnetic metals and some other magnets set the film's thinning and inner displacements and each slab's far face, which DFT holds as they are. r²SCAN+rVV10 in our DFT code (PAW, 480 eV, dipole correction) relaxed up to 6 Å on each side of the interface, and the same atoms of each slab alone, for up to three pairs of endings. The values are those of the pair with the highest work of separation less the cost of its two cuts, which is the potential's less what the bare slabs gain in DFT.", "check_against_measurements": {"summary": "The works were compared with published values for 30 pairs. The 6 pairs of solid elements, whose values rest on estimated surface energies, were 0.27 J/m² off (root mean square), but the 24 of a metal on a carbide, nitride or boride, mostly measured as liquid drops and then raised by 28% (the median by which the solid metals' calculated surface energies exceed their liquids' measured surface tensions), were 1.3 J/m² too high on average, and their differences hardly beat predicting none (1.15 against 1.26 J/m²). The work functions of 41 faces, nearly all of elements, were 0.31 eV off, and 0.11 eV too low on average. Works between other compounds, and the distance, are unchecked. About a fifth of the library was added after this comparison: most of its magnets, ordered alloys and semimetals, every crystal of over 24 atoms, and those with Pr, Nd or a noble gas.", "properties": {"work of separation": {"bar": "missed, with an error in a change of 1.18 J/m², against a bar of 0.45 and 1.44 for predicting no change", "least_change_taken_as_resolved": "1.45 J/m²"}, "contact potential": {"bar": "missed, with an error in a change of 0.41 eV, against a bar of 0.30 and 0.82 for predicting no change", "least_change_taken_as_resolved": "0.45 eV"}}}, "warnings": ["r²SCAN often makes a magnetic metal's moments too large, as it may Co₂FeSi's.", "Nothing tests how far the two crystals would react in time, or whether this interface could be grown. Other faces, endings or oxygen contents can give very different values."], "substrate": {"formula": "Ni3N", "space_group": "P6_322", "lattice_lengths_A": [4.57, 4.57, 4.228], "face": "(0001)", "cells_in_the_ending": 1, "outer_planes_before_relaxing": "Ni₃, N at 1.1 Å, Ni₃ at 2.1 Å", "on_the_relaxed_bare_face": "each element's outermost atom lies at a depth of 0.0 Å for Ni and 0.8 Å for N", "bare_work_function_eV": 5.29}, "film": {"formula": "Co2FeSi", "space_group": "Fm-3m", "lattice_lengths_A": [5.587, 5.587, 5.587], "face": "(111)", "cells_in_the_ending": 1, "outer_planes_before_relaxing": "Co, Fe at 0.8 Å, Co at 1.6 Å, Si at 2.4 Å", "on_the_relaxed_bare_face": "each element's outermost atom lies at a depth of 0.0 Å for Co, 0.8 Å for Fe and 2.3 Å for Si", "note": "The lattice lengths are the unstrained crystal's, and the bare levels the strained film's.", "bare_work_function_eV": 4.64}, "fit": "4 cells of Co₂FeSi(111) on 3 of Ni₃N(0001), with [1-10] along [1-100], in 54.3 Å² and 136 atoms; the film is strained by +0.2% and +0.2% in the plane and −0.2% along its normal", "values": {"work_of_separation_J_per_m2": 4.47, "shortest_distance_across_A": 2.26, "contact_potential_eV": -0.66}, "standard_errors": {}, "definitions": {"work_of_separation_J_per_m2": "The energy to part the interface into two relaxed slabs, with the film still strained.", "shortest_distance_across_A": "The shortest distance between an atom of the substrate and one of the film.", "contact_potential_eV": "The film's work function less the substrate's, on the bare faces that join."}, "search": ["the learned potential PET-MAD, with D3's dispersion, relaxed 96 placings of 6 pairs of endings, and has a work of separation of 4.41 J/m² for this one", "Ni₃N ends, before relaxing and in one cell of its face, in Ni₃, N at 1.1 Å, Ni₃ at 2.1 Å", "Co₂FeSi ends, before relaxing and in one cell of its face, in Co, Fe at 0.8 Å, Co at 1.6 Å, Si at 2.4 Å", "the potential has no spin, and was given Ni in place of Co and Cr in place of Fe", "in the search, magnetic Co₂FeSi kept its bulk's structure throughout"], "other_endings": ["in the same DFT with Co₂FeSi ending in Fe, Co at 0.8 Å, Si at 1.6 Å, Co at 2.4 Å, which ranks 0.63 J/m² behind: contact potential −1.25 eV and work of separation 3.69 J/m², with a bare work function of 4.04 eV for Co₂FeSi and Fe–Ni nearest across (its joined cell's furthest atom, of Ni, moved 0.36 Å)", "in the same DFT with Ni₃N ending in N, Ni₃ at 1.1 Å, N at 2.1 Å and Co₂FeSi ending in Fe, Co at 0.8 Å, Si at 1.6 Å, Co at 2.4 Å, which ranks 1.02 J/m² behind: contact potential −1.59 eV and work of separation 3.31 J/m², with a bare work function of 5.63 eV for Ni₃N, a bare work function of 4.04 eV for Co₂FeSi and Fe–N nearest across (its joined cell's furthest atom, of Fe, moved 0.25 Å)"], "bonding": "shortest distance across 2.26 Å (Co–Ni, the film's atom first); contacts within 1.17 times their covalent radii and 0.7 Å of both atoms' shortest: Co–Ni 38.7 per nm² at 2.26–2.82 Å, Fe–Ni 27.6 per nm² at 2.45–2.94 Å", "magnetism": ["bulk Co₂FeSi is ferromagnetic, with 1.5 µB on Co and 3.1 µB on Fe and 6.0 µB for each formula unit, which came lowest from 10 collinear starts in VASP's r²SCAN before it was relaxed, by 186 meV for each magnetic atom; longer and non-collinear orders weren't tried, and the real crystal's may differ", "in our DFT code's spheres, which differ from VASP's, its magnetic atoms nearest the interface have 2.9 to 3.1 µB on Fe and 1.6 to 1.7 µB on Co, against 3.0 µB on Fe and 1.9 µB on Co at the bare face; inside the slab they have 3.0 µB on Fe and 1.5 µB on Co", "with spins started as in the bulk, the joined cell has 92.9 µB, and its parts 91.1"], "moments_of_the_structures_atoms_bohr_magnetons": [-0.0, -0.0, -0.0, -0.0, 0.0, 0.0, 0.0, 0.0, 0.0, -0.0, 0.01, 0.01, 0.0, 0.02, 0.02, -0.01, 0.0, -0.02, -0.01, -0.01, 0.0, 0.5, 0.51, 0.48, -0.0, -0.0, -0.0, -0.0, 0.0, 0.0, 0.0, 0.0, 0.0, 0.01, 0.0, 0.0, 0.0, -0.0, -0.0, 0.02, -0.01, -0.01, 0.01, 0.0, 0.0, 0.37, 0.38, 0.51, -0.0, -0.0, -0.0, -0.0, 0.0, 0.0, 0.0, 0.0, -0.0, 0.0, -0.0, -0.0, 0.0, -0.01, -0.01, -0.0, -0.01, 0.01, -0.02, -0.03, 0.0, 0.48, 0.48, 0.38, -0.06, 1.18, 2.99, 1.39, -0.02, 1.48, 3.04, 1.48, -0.01, 1.43, 3.02, 1.39, -0.03, 1.46, 2.89, 1.6, -0.06, 1.17, 2.99, 1.39, -0.02, 1.48, 3.04, 1.48, -0.01, 1.43, 3.03, 1.39, -0.03, 1.47, 2.9, 1.6, -0.06, 1.17, 2.99, 1.39, -0.02, 1.48, 3.05, 1.48, -0.01, 1.42, 3.03, 1.39, -0.03, 1.48, 2.9, 1.68, -0.06, 1.17, 2.99, 1.39, -0.02, 1.48, 3.04, 1.48, -0.01, 1.43, 3.03, 1.31, -0.03, 1.48, 3.13, 1.6], "structure": {"cell_A": [[0.0, 7.916, 0.0], [-6.856, -3.958, 0.0], [0.0, 0.0, 38.4]], "symbols": "N Ni Ni Ni N Ni Ni Ni N Ni Ni Ni N Ni Ni Ni N Ni Ni Ni N Ni Ni Ni N Ni Ni Ni N Ni Ni Ni N Ni Ni Ni N Ni Ni Ni N Ni Ni Ni N Ni Ni Ni N Ni Ni Ni N Ni Ni Ni N Ni Ni Ni N Ni Ni Ni N Ni Ni Ni N Ni Ni Ni Si Co Fe Co Si Co Fe Co Si Co Fe Co Si Co Fe Co Si Co Fe Co Si Co Fe Co Si Co Fe Co Si Co Fe Co Si Co Fe Co Si Co Fe Co Si Co Fe Co Si Co Fe Co Si Co Fe Co Si Co Fe Co Si Co Fe Co Si Co Fe Co", "substrate_atoms": 72, "positions_from_the_learned_potential_A": [[-4.57, 2.64, 6.64], [-1.51, -0.03, 7.53], [-6.07, 2.67, 7.54], [-3.84, 1.32, 7.53], [-2.29, 1.32, 8.57], [-5.33, 1.29, 9.66], [-3.02, 2.66, 9.66], [-3.07, 0.01, 9.66], [-4.57, 2.64, 10.7], [-1.5, -0.0, 11.76], [-6.11, 2.66, 11.76], [-3.82, 1.3, 11.76], [-2.29, 1.32, 12.81], [-5.31, 1.33, 13.85], [-3.07, 2.65, 13.85], [-3.08, 0.01, 13.87], [-4.57, 2.64, 14.98], [-1.57, -0.02, 16.01], [-6.09, 2.69, 16.04], [-3.86, 1.3, 16.05], [-2.36, 1.39, 17.13], [-5.72, 0.91, 18.71], [-2.48, 2.5, 18.72], [-3.11, 0.06, 18.2], [-6.85, -1.32, 6.64], [-3.8, 3.93, 7.53], [-1.5, 2.67, 7.54], [-6.13, -2.64, 7.53], [-4.57, -2.64, 8.57], [-0.76, 1.29, 9.66], [-5.31, -1.3, 9.66], [-5.36, 3.97, 9.66], [-6.86, -1.32, 10.7], [-3.78, 3.96, 11.76], [-1.54, 2.66, 11.76], [-6.11, -2.66, 11.76], [-4.57, -2.64, 12.81], [-0.74, 1.27, 13.84], [-5.3, -1.28, 13.84], [-5.34, 3.93, 13.85], [-6.85, -1.32, 14.89], [-3.77, 3.93, 16.04], [-1.62, 2.59, 15.83], [-6.0, -2.7, 15.83], [-4.59, 5.18, 17.13], [-0.6, 1.39, 17.67], [-5.47, -1.22, 17.67], [-5.5, 4.52, 18.74], [-2.28, 6.6, 6.64], [-6.08, -0.03, 7.53], [-3.79, -1.29, 7.54], [-1.56, 5.28, 7.53], [-0.0, 5.28, 8.57], [-3.05, 5.25, 9.66], [-0.74, 6.61, 9.66], [-0.79, 3.97, 9.66], [-2.28, -1.32, 10.7], [-6.07, -0.0, 11.76], [-3.82, -1.3, 11.76], [-1.54, 5.25, 11.76], [0.0, 5.28, 12.81], [-3.04, 5.25, 13.87], [-0.74, 6.62, 13.87], [-0.82, 3.96, 13.84], [-2.29, -1.32, 14.92], [-6.09, 0.1, 15.83], [-3.77, -1.35, 16.01], [-1.52, 5.33, 16.01], [-6.76, 1.35, 17.12], [-3.06, 5.19, 18.2], [-0.68, 6.63, 18.2], [-0.78, 3.79, 17.67], [-1.13, 4.62, 31.76], [-2.28, 6.6, 30.95], [-3.42, 4.62, 30.15], [-1.13, 4.62, 29.34], [-2.28, 6.6, 28.54], [-3.42, 4.62, 27.73], [-1.13, 4.62, 26.93], [-2.28, 6.6, 26.12], [-3.42, 4.62, 25.32], [-1.13, 4.62, 24.51], [-2.28, 6.6, 23.71], [-3.42, 4.62, 22.9], [-1.13, 4.62, 22.1], [-2.28, 6.6, 21.29], [-3.42, 4.62, 20.49], [-1.13, 4.62, 19.68], [-1.13, 0.66, 31.76], [-2.28, 2.64, 30.95], [-3.42, 0.66, 30.15], [-1.13, 0.66, 29.34], [-2.28, 2.64, 28.54], [-3.42, 0.66, 27.73], [-1.13, 0.66, 26.93], [-2.28, 2.64, 26.12], [-3.42, 0.66, 25.32], [-1.13, 0.66, 24.51], [-2.28, 2.64, 23.71], [-3.42, 0.66, 22.9], [-1.13, 0.66, 22.1], [-2.28, 2.64, 21.29], [-3.42, 0.66, 20.49], [-1.13, 0.66, 19.68], [-4.56, 2.64, 31.76], [-5.7, 4.62, 30.95], [-6.85, 2.64, 30.15], [-4.56, 2.64, 29.34], [-5.7, 4.62, 28.54], [-6.85, 2.64, 27.73], [-4.56, 2.64, 26.93], [-5.7, 4.62, 26.12], [-6.85, 2.64, 25.32], [-4.56, 2.64, 24.51], [-5.7, 4.62, 23.71], [-6.85, 2.64, 22.9], [-4.56, 2.64, 22.1], [-5.7, 4.62, 21.29], [-6.85, 2.64, 20.49], [-4.56, 2.64, 19.68], [-4.56, -1.32, 31.76], [-5.7, 0.66, 30.95], [-6.85, -1.32, 30.15], [-4.56, -1.32, 29.34], [-5.7, 0.66, 28.54], [-6.85, -1.32, 27.73], [-4.56, -1.32, 26.93], [-5.7, 0.66, 26.12], [-6.85, -1.32, 25.32], [-4.56, -1.32, 24.51], [-5.7, 0.66, 23.71], [-6.85, -1.32, 22.9], [-4.56, -1.32, 22.1], [-5.7, 0.66, 21.29], [-6.85, -1.32, 20.49], [-4.56, -1.32, 19.68]], "relaxed_positions_A": [[-4.57, 2.64, 6.64], [-1.51, -0.03, 7.53], [-6.07, 2.67, 7.54], [-3.84, 1.32, 7.53], [-2.29, 1.32, 8.57], [-5.33, 1.29, 9.66], [-3.02, 2.66, 9.66], [-3.07, 0.01, 9.66], [-4.57, 2.64, 10.7], [-1.5, 0.0, 11.76], [-6.11, 2.66, 11.76], [-3.82, 1.3, 11.76], [-2.29, 1.32, 12.81], [-5.31, 1.32, 13.85], [-3.06, 2.65, 13.85], [-3.07, 0.01, 13.88], [-4.57, 2.64, 14.96], [-1.56, 0.0, 16.0], [-6.09, 2.67, 16.02], [-3.85, 1.3, 16.03], [-2.36, 1.41, 17.13], [-5.69, 0.98, 18.65], [-2.55, 2.51, 18.68], [-3.04, -0.04, 18.11], [-6.85, -1.32, 6.64], [-3.8, 3.93, 7.53], [-1.5, 2.67, 7.54], [-6.13, -2.64, 7.53], [-4.57, -2.64, 8.57], [-0.76, 1.29, 9.66], [-5.31, -1.3, 9.66], [-5.36, 3.97, 9.66], [-6.86, -1.32, 10.7], [-3.78, 3.96, 11.76], [-1.54, 2.66, 11.76], [-6.11, -2.66, 11.76], [-4.57, -2.64, 12.81], [-0.75, 1.28, 13.85], [-5.31, -1.29, 13.85], [-5.34, 3.94, 13.86], [-6.86, -1.32, 14.9], [-3.78, 3.93, 16.03], [-1.6, 2.62, 15.87], [-6.04, -2.69, 15.87], [-4.62, 5.16, 17.13], [-0.63, 1.39, 17.77], [-5.45, -1.23, 17.77], [-5.49, 4.45, 18.68], [-2.28, 6.6, 6.64], [-6.08, -0.03, 7.53], [-3.79, -1.29, 7.54], [-1.56, 5.28, 7.53], [-0.0, 5.28, 8.57], [-3.05, 5.25, 9.66], [-0.74, 6.61, 9.66], [-0.79, 3.97, 9.66], [-2.28, -1.32, 10.7], [-6.07, 0.0, 11.76], [-3.82, -1.3, 11.76], [-1.54, 5.25, 11.76], [0.0, 5.28, 12.81], [-3.04, 5.25, 13.88], [-0.75, 6.61, 13.88], [-0.8, 3.96, 13.85], [-2.29, -1.32, 14.94], [-6.08, 0.08, 15.88], [-3.8, -1.36, 15.99], [-1.51, 5.3, 16.0], [-6.76, 1.34, 17.12], [-3.02, 5.28, 18.11], [-0.81, 6.62, 18.11], [-0.78, 3.81, 17.77], [-1.14, 4.62, 31.69], [-2.28, 6.6, 30.88], [-3.42, 4.62, 30.08], [-1.14, 4.62, 29.27], [-2.28, 6.6, 28.47], [-3.42, 4.62, 27.66], [-1.14, 4.62, 26.86], [-2.28, 6.6, 26.05], [-3.42, 4.62, 25.25], [-1.14, 4.62, 24.46], [-2.28, 6.6, 23.64], [-3.43, 4.62, 22.87], [-1.13, 4.62, 22.07], [-2.28, 6.6, 21.31], [-3.42, 4.63, 20.44], [-1.22, 4.7, 19.81], [-1.14, 0.66, 31.69], [-2.28, 2.64, 30.88], [-3.42, 0.66, 30.08], [-1.14, 0.66, 29.27], [-2.28, 2.64, 28.47], [-3.42, 0.66, 27.66], [-1.14, 0.66, 26.86], [-2.28, 2.64, 26.05], [-3.42, 0.66, 25.25], [-1.14, 0.67, 24.46], [-2.27, 2.65, 23.62], [-3.43, 0.67, 22.87], [-1.13, 0.68, 22.07], [-2.25, 2.65, 21.24], [-3.42, 0.66, 20.44], [-1.17, 0.56, 19.8], [-4.57, 2.64, 31.69], [-5.71, 4.62, 30.88], [-6.85, 2.64, 30.08], [-4.57, 2.64, 29.27], [-5.71, 4.62, 28.47], [-6.85, 2.64, 27.66], [-4.57, 2.64, 26.86], [-5.71, 4.62, 26.05], [-6.85, 2.64, 25.25], [-4.57, 2.64, 24.45], [-5.71, 4.63, 23.62], [-6.84, 2.64, 22.87], [-4.56, 2.65, 22.06], [-5.72, 4.65, 21.24], [-6.85, 2.64, 20.43], [-4.56, 2.65, 19.79], [-4.57, -1.32, 31.69], [-5.71, 0.66, 30.88], [-6.85, -1.32, 30.08], [-4.57, -1.32, 29.27], [-5.71, 0.66, 28.47], [-6.85, -1.32, 27.66], [-4.57, -1.32, 26.86], [-5.71, 0.66, 26.05], [-6.85, -1.32, 25.25], [-4.57, -1.32, 24.46], [-5.71, 0.66, 23.62], [-6.85, -1.31, 22.82], [-4.58, -1.31, 22.07], [-5.72, 0.64, 21.23], [-6.85, -1.31, 20.09], [-4.46, -1.29, 19.81]], "largest_force_eV_per_A": 0.079}, "run_times": ["structure search with the learned potential PET-MAD and D3 (136 atoms): 334 s on 16 vCPUs (AMD EPYC).", "r²SCAN+rVV10 relaxation of a slab in our DFT code, 7 runs (64 to 136 atoms): 119 to 4,250 s each on 16 vCPUs (Intel Xeon).", "r²SCAN+rVV10 single point of a slab in our DFT code, 3 runs (136 atoms): 1,142 to 1,706 s each on 60 vCPUs (Intel Xeon).", "r²SCAN+rVV10 single point of a slab in our DFT code, 4 runs (64 to 72 atoms): 205 to 456 s each on 16 vCPUs (Intel Xeon)."]}